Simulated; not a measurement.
{"formula": "ScAl7N8", "space_group": "Cm", "property": "point defect", "of": {"defect": "O on N's site", "site": ["N", "2a", 0.762, 0, 0.6476]}, "method": {"name": "r²SCAN supercell at one k-point, searched from several starting structures in PBEsol, corrected for its size, and set against HSE06's band edges, with the energies of the states that are stable or nearly so from a larger supercell of 128 atoms", "program": "VASP 6.6.1, with our DFT code for the band edges and the permittivity, and pydefect 0.10.1 for the correction", "known_error": "Twenty donors' levels were 0.15 eV from measured ones on average, but the seven deeper than 0.1 eV were 0.4 off and the worst 1.4; formation energies were 0.5 eV off for Schottky and Frenkel pairs, nearly all in halides, and a like calculation of neutral oxygen vacancies was 0.8 eV off; those tests had no larger supercell."}, "notes": ["The remaining notes are on the crystal's structure and ground state.", "The gap in r²SCAN is typically 20 to 30% too narrow, by our tests."], "caution": "Some of these results are doubtful; see the notes after them.", "values": {"host_band_gap_eV": 5.35, "stable_charges": [1, 0], "further_charges_may_be_stable": true, "transition_levels": [{"charges": "+1/0", "above_valence_band_eV": null, "below_conduction_band_eV": null}], "formation_energy_with_fermi_level_at_valence_band_top_eV": {"+1": -2.72, "0": null, "-1": 7.3, "-2": 12.9, "-3": 18.41}, "formation_energy_with_fermi_level_in_mid_gap_eV": -0.05, "growth_for_these_energies": {"favours_the_defect": "most", "chemical_potentials_from_elements_at_0_K_eV": {"O": -4.83, "N": -1.96}, "in_equilibrium_with": ["the phases into which the crystal would decompose, in its place", "solid AlN from the Materials Project", "solid Sc₆ON₅ from Alexandria"]}, "unpaired_electrons": {"+1": 0, "0": 1}}, "structure": {"cell": {"a": 10.037, "b": 6.321, "c": 7.426, "beta": 132.42}, "sites": [["Sc", "2a", 0, 0, 0], ["Al", "2a", 0.0914, 0, 0.6677], ["Al", "2a", 0.5068, 0, 0.0055], ["Al", "2a", 0.5827, 0, 0.6645], ["Al", "4b", 0.2544, 0.253, 0.5017], ["Al", "4b", 0.3413, 0.2476, 0.1728], ["N", "2a", 0.2063, 0, 1.0004], ["N", "2a", 0.2828, 0, 0.6683], ["N", "2a", 0.7004, 0, 0.0034], ["N", "2a", 0.762, 0, 0.6476], ["N", "4b", 0.0329, 0.2643, 0.1804], ["N", "4b", 0.4455, 0.2523, 0.5033]], "relaxed_in": "r²SCAN", "starting_structure": "an ordered model of a disordered alloy, made by putting other elements into a structure from the Materials Project or the Crystallography Open Database and relaxing it with the learned potential PET-OMat"}, "ground_state": {"method": "r²SCAN", "program": "our DFT code", "energy_above_hull_meV_per_atom": 84, "magnetic_order": "none"}, "notes_on_the_results": {"notes": ["Charges from +1 to −3 were calculated, in a supercell of 64 atoms whose images lie 9.8 Å apart. There, at one mean-value k-point, away from Γ, VASP relaxed 74 defect structures with PBEsol, and then, with r²SCAN, the best at each charge that the defect held. A relaxation stops, often at its first step in the second functional, once it is predicted to gain under 4 meV more in the first or 8 meV in the second, and that gain is counted. One that runs out of steps may have up to 50 meV left. The size correction (after Kumagai and Oba) uses a static permittivity of 8.4 to 10.0 by axis. Each of three sites of N had its own search through the charges. The numbers here are for the site N4, on which the defect costs least in r²SCAN, to within 0.05 eV, at a charge of 0. Of the six sites that N has, only three were calculated.", "Aligned by the mean electrostatic potential, HSE06's valence-band top lies 0.64 eV below r²SCAN's, and its conduction-band bottom 0.03 eV above r²SCAN's, whose gap is 4.67 eV with the supercell's settings. Unless it is said below, a deep level stays put while those edges move, so its depth changes by that edge's shift.", "With r²SCAN, VASP also relaxed the states that are stable or nearly so in a larger supercell, of 128 atoms whose images lie 11.9 Å apart, and corrected them likewise. That changed their energies by +0.01 eV at +1, 0.00 eV at 0 with the electron trapped, +0.13 eV at −1 and +0.24 eV at −2. The results include those changes, while the structures, the relaxation that follows a capture and any other state's energy are the first cell's. Counting from the valence-band top, the first cell alone gave (+1/0) at 4.44 eV. Not all of that is settled.", "It isn't known whether the defect can turn negative.", "At a charge of +1, it has 3 Al at 1.93 Å and 1 Sc at 2.08 Å, where N had 3 Al at 1.88 Å and 1 Sc at 2.03 Å. At a charge of 0 the defect has the localised electron. 45% of its orbital is on one Sc, with 16% in all on two N, 9% on one O and 9% on one Al nearby. The Sc's 4 bonds to N, of 2.01 to 2.98 Å, lengthen by between 0.01 and 0.11 Å, and its bond to O, of 2.08 Å, lengthens by 0.03 Å.", "At a charge of −1 it or the atoms near it can rearrange, but the best such structure that was found misses being stable by 0.25 eV where it comes nearest: it has 2 Al at 1.74 to 1.78 Å and 1 Sc at 2.02 Å, where N had 3 Al at 1.88 Å and 1 Sc at 2.03 Å, and lies 1.0 Å off the site.", "These energies put the crystal 84 meV per atom above its competing phases of other formulas, so it is taken as level with them, which narrows the chemical potentials' range or fixes them.", "The following capture's numbers are only for information, and aren't settled, since the energy of one of its two charges isn't. At a charge of 0 the defect can capture a hole from the valence-band top, which frees 4.43 eV. The atoms then move, by 1.9 amu^½ Å in mass-weighted distance, and give 1.26 eV to phonons, so the emission peaks at 3.17 eV. Of that relaxation, 0.23 eV is the correction for the cell's size, mostly for the ions' polarisation beyond it. The motion and its forces are only those within the cell. By the forces that set off that motion, the phonons' mean energy is 70 meV, and so the Huang–Rhys factor is 18. That makes the band 0.70 eV wide at half its height in the cold, and 0.75 eV at 300 K. The two states' parabolas cross 2.0 eV up, which is the classical barrier to capture without light. Any error in HSE06's gap passes into these energies.", "The levels on the other sites are only for information, and are from r²SCAN's energies in the first supercell, counted from HSE06's valence-band top. On N5 it costs 0.03 eV more in mid-gap, and has (+1/0) at 4.39 eV; (0/−1) unsettled at 5.17 eV. On N3 it costs 0.51 eV more in mid-gap, and has (+1/−1) unsettled at 4.76 eV. So a lower state on another site may have been missed.", "At a charge of 0 the electron is loosely trapped. In our tests such ones came out up to 1.1 eV deeper than in HSE06, so that charge's energy and levels aren't settled.", "These numbers aren't settled, and are only for information. With the Fermi level at the valence-band top, the formation energy came out at 1.71 eV at a charge of 0. A localised carrier's energy is from an orbital of the distorted cell without it, and moves with its band edge from r²SCAN to HSE06. Counted from the valence-band top, the runs put the level (+1/0) at 4.43 eV.", "N₂ and O₂ are taken as no richer than at 1000 K and 1 bar, and all else is at 0 K. With the Fermi level less than 2.72 eV above the valence-band top its energy is below zero, so it would form until it had pushed the Fermi level back. No growth is in equilibrium with so unstable a crystal. Its own atoms' chemical potentials are on average 0.08 eV higher than those that are used, and one element's may be several times that, which would shift the formation energies, but not the levels.", "The size correction reaches 1.7 eV in the first supercell, so the energy at a charge of −3 is less sure. Only the nearest neighbours are listed, so longer bonds may be left out. An element's sites are numbered in the order in which the structure lists them. HSE06 often makes so wide a gap too narrow, by a few tenths of an eV or, in the widest, by over 2 eV, so levels may lie further from one edge or both than is given, and one just inside the true gap may be missed. The edges' error also passes into the formation energies of charged states, and of those with a shallow or localised carrier."]}, "run_times": {"this_property": ["Our DFT code, r²SCAN single point (16 atoms, 63 k-points): 8 s on 4 vCPUs (AMD EPYC).", "Our DFT code, HSE06 single point with band energies (16 atoms, 32 k-points, bands at 3 k-points): 47 s on 16 vCPUs (AMD EPYC).", "Our DFT code, r²SCAN single point with band energies (16 atoms, 108 k-points, bands at 4 k-points): 12 s on 4 vCPUs (AMD EPYC).", "Our DFT code, r²SCAN DFPT Γ-point phonons, permittivity and Born charges with their ground state (16 atoms, 63 k-points, 63-point k-mesh for the density and further k-points of its own for the field's response): 95 s on 16 vCPUs (Intel Xeon).", "pydefect, finite-size charge corrections, 93 runs: 1 to 3 s each on 4 vCPUs, summing to 3.5 min.", "Its runs, timed or not, include those on the perfect crystal, and any on an element, but not those behind its hull of competing phases."]}}